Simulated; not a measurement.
{"formula": "BaSrCdAs2", "space_group": "Cmc2_1", "property": "refractive index and optical absorption", "method": {"name": "r²SCAN+rVV10 by independent particles, moved to HSE06's gap, without excitons, local fields, phonons or spin–orbit coupling", "program": "dft", "known_error": "In our tests on 54 crystals with direct gaps over 1.2 eV, it missed the refractive index measured below the gap by 3% on average, while Abbe numbers were about a quarter too high, and absorption near the edge was often only half the measured."}, "notes": ["The onsets share the error of HSE06's gap. In our tests on 150 semiconductors to which it gave 1 to 4 eV, HSE06 missed the measured gap by 0.3 eV on average, and was up to about 1 eV too narrow in ionic ones."], "caution": "Some of these results are doubtful; see the notes after them.", "structure": {"cell": {"a": 4.53, "b": 17.587, "c": 7.545}, "sites": [["Ba", "4a", 0, 0.2022, 0], ["Sr", "4a", 0, 0.0304, 0.3249], ["Cd", "4a", 0, 0.4063, 0.1664], ["As", "4a", 0, 0.1684, 0.5716], ["As", "4a", 0, 0.441, 0.5331]], "relaxed_in": "r²SCAN+rVV10", "starting_structure": "a calculated one, made by putting other elements into a structure from the Materials Project or the Crystallography Open Database and relaxing it with the learned potential PET-OMat"}, "values": {"refractive_index_at_long_wavelengths": 3.02, "electronic_permittivity": 9.09, "refractive_index_at_589_nm": 3.63, "refractive_index_at_589_nm_by_polarisation": {"along a": 3.71, "along b": 3.7, "along c": 3.47}, "birefringence_at_long_wavelengths": 0.08, "birefringence_at_589_nm": 0.239, "abbe_number": null, "onset_of_direct_absorption_at_1_per_μm_eV": 1.44, "onset_above_band_gap_eV": 0.18, "onset_of_direct_absorption_at_10_per_μm_eV": 2.29, "direct_absorption_at_589_nm_per_μm": 8.4, "efficiency_of_an_ideal_solar_cell_0.5_μm_thick_by_direct_absorption_percent": 28.1}, "ground_state": {"method": "r²SCAN+rVV10", "program": "dft", "energy_above_hull_meV_per_atom": 0, "magnetic_order": "none"}, "notes_on_the_results": {"notes": ["Every transition is moved up by 0.28 eV, which makes the least direct gap 1.25 eV, as in HSE06. That is also its band gap.", "The transition across r²SCAN+rVV10's least direct gap, at Γ, is weak: its Kane energy 2|p|²/m is 0.86 eV, as a mean over polarisations (2.6 along a, 0.00 along b and 0.00 along c). The first transition at that point whose mean Kane energy is 1 eV or more lies 0.08 eV higher.", "Some polarisation reaches 1 per μm at 1.36 eV, and at 1.88 eV all of them do, a spread of 0.52 eV. By axis, it is first reached at 1.88 eV along a, 1.49 eV along b and 1.36 eV along c.", "Up to 8 eV, the mean ε₂, smoothed by 0.1 eV, has peaks of 14 at 3.1 eV and 13 at 4.1 eV.", "Light of 589 nm lies above the direct gap, so the index there is the real part of a complex one, which we haven't tested and which can change fast with the wavelength. The mean index rises by 0.3305 from 656 to 486 nm, for an Abbe number of 7.9, which doesn't count, since the crystal absorbs at or near those wavelengths.", "Sunlight (AM1.5G) offers 37.4 mA/cm² above the band gap of 1.25 eV, of which a film 500 nm thick on a mirror, with no reflection at its front, absorbs 32.0. With only the radiative loss of a perfect absorber with that gap, a film's efficiency would be 28.1%.", "Spin–orbit coupling, which is left out, narrows the band gap by 0.05 eV, and may move the onsets by as much.", "The remaining notes are on the crystal's structure and ground state.", "At its size, the gap in r²SCAN+rVV10 is typically 20 to 40% too narrow, by our tests, and can be under half the real one."]}, "run_times": {"this_property": ["HSE06 single point with band energies (10 atoms, 48 k-points, bands at 3 k-points): 25 s on 16 vCPUs (AMD EPYC).", "r²SCAN+rVV10 single point with independent-particle optics (10 atoms, 144 k-points, 143 bands, k·p interpolation between the k-points): 2.5 min on 4 vCPUs (AMD EPYC).", "r²SCAN+rVV10 single point with independent-particle optics (10 atoms, 144 k-points, 1 k-point for the optics, 37 empty bands): 43 s on 4 vCPUs (AMD EPYC).", "Together these used 20 vCPU-minutes."]}}